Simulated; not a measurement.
{"formula": "NaNpBr4", "space_group": "Imma", "property": "relaxed structure and formation energy", "method": {"name": "r²SCAN+rVV10", "program": "dft", "known_error": "On compounds of Pa to Cm in our tests, with or without rVV10, it missed over 50 measured formation enthalpies by 0.07 to 0.08 eV per atom and 147 volumes by 2.2% on average."}, "notes": ["A learned potential took the relaxation's first steps, and DFT finished it. No distortion of lower symmetry was looked for, except any that an order of spins or orbitals brings, so the crystal may be unstable against one.", "The values with spin–orbit coupling rest on a further run, with no atom moved and the spins started along c. All the others leave it out. With Pa to Cm we haven't tested the coupling's effect on the formation energy against measurement, and it can differ much between functionals and between programs.", "The hull is built from a list of measured and predicted phases of these elements, in the same method. Most of those were relaxed by a learned potential and then loosely by DFT, which in a few left the potential's cell as it was.", "In our tests the cohesive energies of Th to Cm missed by up to 1 eV per atom.", "A label such as Br1 counts that element's sites, in the structure's order.", "The formation energy is relative to bcc Na, α-Np and solid Br₂.", "Our list of phases has no other structure of this formula, so none was compared.", "A partly filled 5f shell has several states in r²SCAN, and a calculation can end in one that is up to 0.1 eV per atom above the lowest, with another gap and another ranking of the magnetic orders.", "The moments on neptunium are the spins alone, without the orbital moment, which opposes the spin and is usually as large or larger. The real moments on neptunium, and their order, may be quite different, or they may vanish.", "Neptunium has no stable isotope, so this crystal is radioactive.", "Its gap is called direct or indirect in the zone of the magnetic cell, which is twice as large as the crystal's primitive cell and folds its bands. r²SCAN puts the filled 5f levels of neptunium too high and the empty ones too low, so the real gap may be much wider than r²SCAN's, as it was by 1.5 to 2 eV in our tests of three dioxides.", "r²SCAN+rVV10 can choose the wrong magnetic order, or give one to a crystal that really has none."], "caution": "Some of these results are doubtful; see the notes after them.", "values": {"formation_energy_eV_per_atom": -1.821, "energy_above_hull_meV_per_atom": 80, "cohesive_energy_eV_per_atom": 3.82, "band_gap_eV": 1.69, "gap_is_direct": false, "least_direct_gap_eV": 1.71, "density_g_per_cm3": 4.67, "volume_Å3_per_atom": 34.38, "magnetic_order": "antiferromagnetic", "kind_of_order_is_decided_in_this_method": false, "net_moment_μB_per_formula_unit": 0.0, "formation_energy_with_spin_orbit_eV_per_atom": -1.779, "band_gap_with_spin_orbit_eV": 1.62, "dimensions_of_bonding": 3, "is_polar": false, "nearest_neighbours_Å": {"Np–Br": 2.85, "Na–Br": 2.89}, "neighbours": {"Na": "6 Br (4 at 2.89 and 2 at 2.96 Å) [NaBr₆ octahedron]", "Np": "6 Br (2 at 2.85 and 4 at 2.94 Å) [NpBr₆ octahedron, angles 85 to 95°]", "Br1": "1 Np at 2.85 Å and 2 Na at 2.89 Å", "Br2": "2 Np at 2.94 Å and 1 Na at 2.96 Å"}, "lowest_mixture_of_other_formulas": [{"formula": "NpBr3", "space_group": "P6_3/m", "share_of_atoms": 0.667, "formation_energy_eV_per_atom": -1.952, "structure_is_from": "the Materials Project"}, {"formula": "NaBr", "space_group": "Fm-3m", "share_of_atoms": 0.333, "formation_energy_eV_per_atom": -1.8, "structure_is_from": "the Materials Project"}], "energy_above_that_mixture_meV_per_atom": 80}, "structure": {"cell": {"a": 8.123, "b": 8.679, "c": 11.706}, "sites": [["Na", "4c", 0.25, 0.25, 0.25], ["Np", "4a", 0, 0, 0], ["Br", "8h", 0, 0.0128, 0.2432], ["Br", "8i", 0.2435, 0.25, 0.9976]], "relaxed_in": "r²SCAN+rVV10", "before_relaxation": {"source": "a calculated one from the Alexandria database", "space_group": "Imma", "cell": {"a": 8.576, "b": 8.697, "c": 12.385}, "sites": [["Na", "4c", 0.25, 0.25, 0.25], ["Np", "4a", 0, 0, 0], ["Br", "8h", 0, 0.0154, 0.2298], ["Br", "8i", 0.2299, 0.25, 0.9995]]}}, "notes_on_the_results": {"notes": ["Through its 6 Br, Na shares edges with 2 Na and 4 Np. Through its 6 Br, Np shares edges with 4 Na and 2 Np.", "Its orders lie further apart than couplings of spins could put them, mostly by their fillings of the 5f orbitals, so the order is in doubt."]}, "run_times": {"relaxation_and_ground_state": ["The learned potential PET-OMat, first guess at the structure, which DFT may not use (12 atoms): 13 s on 4 vCPUs (Intel Xeon).", "r²SCAN+rVV10 single point, 4 runs (12 atoms, spin-polarised): from 63 s (3×3×3 k-mesh, light settings) to 2.9 min (3×3×3 k-mesh) on 4 vCPUs (Intel Xeon), summing to 6.7 min.", "r²SCAN+rVV10 single point, 7 runs (spin-polarised): from 35 s (24 atoms, 16 k-points, light settings) to 6.3 min (24 atoms, 63 k-points) on 16 vCPUs (Intel Xeon), summing to 18 min.", "r²SCAN+rVV10 relaxation (12 atoms, 3×3×3 k-mesh, spin-polarised, 14 steps): 5.3 min on 16 vCPUs (Intel Xeon).", "r²SCAN+rVV10 single point with band energies, 3 runs (24 atoms, spin-polarised): from 4.6 min (15 k-points, bands at 8 k-points) to 8.5 min (63 k-points, bands at 23 k-points) on 16 vCPUs (Intel Xeon), summing to 21 min.", "r²SCAN+rVV10+SOC single point with band energies (24 atoms, 15 k-points, bands at 8 k-points): 12 min on 16 vCPUs (Intel Xeon).", "Together these used 15 vCPU-hours."]}}